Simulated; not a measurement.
{"series": "Binding of C₃H₄N₂, to give Fe(II) with n × imidazole, at a net charge of +2", "what_changes": "the number of ligands, n", "about": "These values are gathered from the members' own records, and the series may have further members that aren't given here. A pair of members is compared in the methods that have both. The methods disagree on it if two put it in opposite orders, each by more than any stated margin, and it's otherwise too close to tell if one is within that margin. Signs are counted likewise. A percentage is null where the mean size is within the margin. Agreement between methods doesn't show that they're right.", "quantities": [{"quantity": "log₁₀ K of binding, with 12 outer waters", "methods_and_checks": ["Single points in def2-TZVPD and SMD water, with any CCSD(T) in a local approximation (DLPNO) and near its basis limit, on B3LYP-D4's structures and vibrations of the lowest forms that a learned potential proposed, at 25 °C. Any CCSD(T) has ωB97M-V's outer waters. All methods share their arrangements, which scatter by about 6 kJ/mol a solute, so small differences between members may be chance. Against 553 binding constants that were measured, or follow from measured constants, ωB97M-V's values with 12 outer waters were 2.5 powers of ten off on average (50% of their mean size), with a mean error of +1.8. The other methods' average misses were: PBE0-D3(BJ) 3.3, r²SCAN-D4 2.9, CCSD(T) 2.5 (on 131). Between like-charged cases that differ only in the ion or the ligand, the 2741 changes were off by 67% of their measured mean size, and 92% of the 1754 of a power of ten or more had the right sign. Within one oxidation state, the 2708 changes were off by 67% of their measured mean size, and 92% of the 1736 of a power of ten or more had the right sign. The check of ωB97M-V, whose marks were 2 powers of ten, 50% and 85%, was missed."], "members": [{"member": "n = 1", "note": "[Fe(H₂O)₆]²⁺ + C₃H₄N₂ ⇌ [Fe(C₃H₄N₂)(H₂O)₅]²⁺ + H₂O.", "ωB97M-V": 4.6, "PBE0-D3(BJ)": 3.9, "r²SCAN-D4": 4.5}, {"member": "n = 2", "note": "[Fe(C₃H₄N₂)(H₂O)₅]²⁺ + C₃H₄N₂ ⇌ [Fe(C₃H₄N₂)₂(H₂O)₄]²⁺ + H₂O.", "ωB97M-V": 2.0, "PBE0-D3(BJ)": 2.2, "r²SCAN-D4": 1.0}], "agreement": {"margin": 0.5, "all methods": {"on_each_member's_sign": {"agree": 2, "disagree": 0}, "on_each_pair's_order": {"agree": 1, "disagree": 0}}, "PBE0-D3(BJ) against ωB97M-V": {"on_each_member's_sign": {"agree": 2, "disagree": 0}, "on_each_pair's_order": {"agree": 1, "disagree": 0}, "mean_difference": -0.25, "mean_absolute_difference_as_percent_of_the_mean_size": 13.6, "mean_absolute_difference_in_changes_between_members_as_percent_of_their_mean_size": 34.6}, "r²SCAN-D4 against ωB97M-V": {"on_each_member's_sign": {"agree": 2, "disagree": 0}, "on_each_pair's_order": {"agree": 1, "disagree": 0}, "mean_difference": -0.55, "mean_absolute_difference_as_percent_of_the_mean_size": 16.7, "mean_absolute_difference_in_changes_between_members_as_percent_of_their_mean_size": 34.6}}}, {"quantity": "log₁₀ K of binding, with no outer waters", "methods_and_checks": ["Single points in def2-TZVPD and SMD water, with any CCSD(T) in a local approximation (DLPNO) and near its basis limit, on B3LYP-D4's structures and vibrations of the lowest forms that a learned potential proposed, at 25 °C. Each species' form was chosen by ωB97M-V, allowing for outer waters, and so needn't be its lowest without them, or in another method. Against 553 binding constants that were measured, or follow from measured constants, ωB97M-V's values with no outer waters were 9.3 powers of ten off on average (185% of their mean size), with a mean error of +9.3. The other methods' average misses were: PBE0-D3(BJ) 10.0, r²SCAN-D4 10.1, LC-ωPBE-D3(BJ) 10.4, CCSD(T) 9.1 (on 188). Between like-charged cases that differ only in the ion or the ligand, the 2741 changes were off by 121% of their measured mean size, and 93% of the 1754 of a power of ten or more had the right sign. Within one oxidation state, the 2708 changes were off by 120% of their measured mean size, and 93% of the 1736 of a power of ten or more had the right sign. The check of ωB97M-V, whose marks were 2 powers of ten, 50% and 85%, was missed."], "members": [{"member": "n = 1", "note": "[Fe(H₂O)₆]²⁺ + C₃H₄N₂ ⇌ [Fe(C₃H₄N₂)(H₂O)₅]²⁺ + H₂O.", "ωB97M-V": 2.8, "PBE0-D3(BJ)": 3.3, "r²SCAN-D4": 2.8, "LC-ωPBE-D3(BJ)": 3.8}, {"member": "n = 2", "note": "[Fe(C₃H₄N₂)(H₂O)₅]²⁺ + C₃H₄N₂ ⇌ [Fe(C₃H₄N₂)₂(H₂O)₄]²⁺ + H₂O.", "ωB97M-V": 2.5, "PBE0-D3(BJ)": 2.8, "r²SCAN-D4": 2.7, "LC-ωPBE-D3(BJ)": 3.6}], "agreement": {"margin": 0.5, "all methods": {"on_each_member's_sign": {"agree": 2, "disagree": 0}, "on_each_pair's_order": {"agree": 0, "disagree": 0, "too_close_to_tell": 1}}, "PBE0-D3(BJ) against ωB97M-V": {"on_each_member's_sign": {"agree": 2, "disagree": 0}, "on_each_pair's_order": {"agree": 0, "disagree": 0, "too_close_to_tell": 1}, "mean_difference": 0.4, "mean_absolute_difference_as_percent_of_the_mean_size": 15.1, "mean_absolute_difference_in_changes_between_members_as_percent_of_their_mean_size": null}, "r²SCAN-D4 against ωB97M-V": {"on_each_member's_sign": {"agree": 2, "disagree": 0}, "on_each_pair's_order": {"agree": 0, "disagree": 0, "too_close_to_tell": 1}, "mean_difference": 0.1, "mean_absolute_difference_as_percent_of_the_mean_size": 3.8, "mean_absolute_difference_in_changes_between_members_as_percent_of_their_mean_size": null}, "LC-ωPBE-D3(BJ) against ωB97M-V": {"on_each_member's_sign": {"agree": 2, "disagree": 0}, "on_each_pair's_order": {"agree": 0, "disagree": 0, "too_close_to_tell": 1}, "mean_difference": 1.05, "mean_absolute_difference_as_percent_of_the_mean_size": 39.6, "mean_absolute_difference_in_changes_between_members_as_percent_of_their_mean_size": null}}}, {"quantity": "the product's shortest bond from the centre to that ligand, in Å", "methods_and_checks": ["B3LYP-D4 in C-PCM water, with no outer waters. Each species' form was chosen by ωB97M-V, allowing for outer waters, and so needn't be its lowest without them, or in another method."], "members": [{"member": "n = 1", "note": "In [Fe(C₃H₄N₂)(H₂O)₅]²⁺.", "B3LYP-D4": 2.109}, {"member": "n = 2", "note": "In [Fe(C₃H₄N₂)₂(H₂O)₄]²⁺.", "B3LYP-D4": 2.117}]}]}